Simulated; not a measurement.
{"fragment": "Mo(CH2CHCH2)Cp(CO)2", "formula": "MoC10H10O2", "covered_by": "(Cp)*, 3 in the cell, or 1.7 a nm²", "abbreviations": {"Cp": "cyclopentadienyl, C5H5"}, "face": "Mo(110)", "about": "Part of a network of reactions for the thermal atomic layer deposition of Mo on itself. The slab was cut from the crystal at rev-vdW-DF2's lattice (a = 3.149 Å), and is 6.7 Å thick, with its lowest 50% of atoms held. In rev-vdW-DF2's tests of this slab with Cl, CO and an adatom, a finer k-mesh than the energies' moved an energy of adsorption by up to 0.03 eV (1.5%), a wider cell (where the site was the same) by 0.02 eV (0.8%), and more held layers by 0.02 eV (0.9%), where the percentages are of those energies' mean size. ", "method": "Plane-wave PAW DFT in our DFT code. rev-vdW-DF2 made the structures and vibrations, from starts that learned potentials proposed, and r²SCAN+rVV10, optB88-vdW and RPBE are single points on those structures. optB88-vdW is close kin to rev-vdW-DF2, so their agreement shows little. RPBE has no dispersion, so it binds large fragments too weakly, to the slab and to each other. A star marks what is adsorbed. Energies are electronic, with no zero-point energy unless they say so. PET-MAD ran with D3 dispersion. The slab is Mo100, with its lowest 50 atoms held, in a cell of 1.75 nm² by 25 Å, with a dipole correction. Its k-mesh is 2×2 shifted for structures and 3×3 for energies, which are extrapolated from a Gaussian smearing of 0.2 eV. Each energy had a search for lower electronic states. rev-vdW-DF2's also tested for a magnet, and the other methods have spin only where it found one. In a bond or a structure the slab's atoms are marked (s) and the layer's (l), and z is from the slab's highest atom under the layer alone. Atoms count as bonded within 1.22 times the sum of their covalent radii plus 0.1 Å, and hollows of different stacking aren't told apart. Wavenumbers are with the slab held still, so by the reduced mass the stretch of a bond to one of its atoms is too low, by up to about half where that atom is much the lighter. The layer is held still too, so the stretch of a heavy atom's bond to one of its light atoms can be several times too low. The layer's copies are spectators, and whatever the equation names is added to them. Every structure has that same count, which stay whole on the slab but are arranged anew, and its energy is taken against the layer alone, as its own search arranged it, which needn't be the lowest way. What is added can squeeze the spectators into the rest of a small cell, which can cost more than on a wide face at this coverage. Only a metal atom that is added, bare or in a complex, may bond to spectators, and not if one of its ligands is their like. Any other bond to one counts as another species, and so as another step. Whether such a layer would form, or last at a process's temperature, isn't tested here.", "the_layer_alone_in_rev-vdW-DF2": {"copies_by_their_bonds": {"C to 1 Mo; C to 2 Mo (×4)": 3}}, "known_errors": ["Against 9 binding energies of H, O and small molecules on Ru, Rh and Ir, derived from measurements, the mean absolute error was 0.33 eV (29% of the mean size) in rev-vdW-DF2, 0.49 (43%) in r²SCAN+rVV10, 0.33 (29%) in optB88-vdW and 0.29 (25%) in RPBE. In rev-vdW-DF2, all of them were too strong. RPBE's error is mostly that of NH₃ and two alkanes, which it binds too weakly or not at all. In rev-vdW-DF2, 7 differences between them of over 0.2 eV (0.61 on average) were 25% off, and 100% had the right sign. So rev-vdW-DF2 missed our pass mark (0.2 eV and 25%, with differences under 50% off and 85% right in sign). Trends between faces are barely tested. No measured case had a halogen, a precursor or a large ligand, or was on Mo or a compound.", "In all 26 whole reactions that were checked against tabulated enthalpies (of metal halides, carbonyls and RuO₄), all four methods put the way from the gaseous precursor to the film too far uphill, by a mean 1.6 to 1.9 eV a molecule (47% to 57% of the mean size). Their spread doesn't show this error, and how it's shared among the steps is unknown.", "That check is of clean faces. Among spectators only two values were checked, water's binding among O on Ru and CO's barrier to burning among O on Rh (with 0.44 of a layer, against the measured 0.5), and the mean absolute error was 0.18 eV (20% of the mean size) in rev-vdW-DF2, 0.33 (37%) in r²SCAN+rVV10, 0.18 (21%) in optB88-vdW and 0.27 (30%) in RPBE. These are too few for a pass.", "A lower arrangement may exist. A fragment that is no step's reactant has seldom had such a start.", "Of 161 random states and tops on covered faces, a search twice as long from another seed found one lower by over 0.1 eV for 29 (18%), by 1.12 eV at most, and only a higher one for 25. It found one for 1 of the 2 that had none.", "In 14 random cases with no spin in the narrower cells, VASP's r²SCAN+rVV10 gave the saddles' heights over their two ends within 0.008 eV of this program's on average (1.0% of their mean size), and 0.04 eV at worst."], "search": "The learned potential PET-MAD relaxed 56 starts, and then 32 changes to the lowest. The starts brought the free molecule down onto the layer or into a hole in it, or took its poses from the clean face, so a lower form may lie behind a barrier. Some were set aside, as it broke up (2 starts). Another learned potential relaxed the lowest again. DFT relaxed 4 of the proposed structures.", "reaction": "Mo(CH2CHCH2)Cp(CO)2(g) → Mo(CH2CHCH2)Cp(CO)2*", "its_energy_eV": {"covered": {"rev-vdW-DF2": -5.06, "r²SCAN+rVV10": -5.69, "optB88-vdW": -4.82, "RPBE": -1.71, "range": "3.98 eV, 92% of their mean size (0.87 eV without RPBE)", "signs": "agree"}, "clean": {"rev-vdW-DF2": -5.17, "r²SCAN+rVV10": -5.74, "optB88-vdW": -4.85, "RPBE": -2.33}}, "rise_from_the_clean_face_eV": {"rev-vdW-DF2": 0.12, "r²SCAN+rVV10": 0.05, "optB88-vdW": 0.03, "RPBE": 0.62, "range": "0.59 eV, 288% of their mean size (0.09 eV without RPBE)", "signs": "too near zero to tell"}, "entrance": "PET-MAD pressed the molecule through the layer onto the slab and lifted it off in several ways, and DFT relaxed only the highest point of the lowest one or two, with the height of its centre held and springs that keep its bonds from stretching far, which can raise it. A point whose layer then moved by over 0.8 Å is passed over, so the easiest way in may be lower. It lay 4.8 Å from the slab, and at -0.33 eV against the free molecule in rev-vdW-DF2. So no clear barrier over the gas was seen, but the potential may hide one further in.", "in_rev-vdW-DF2": {"bonded": "Mo to 4 Mo; C to 3 Mo (×3); H to 1 Mo; C to 1 Mo; C to 2 Mo; O to 1 Mo; O to 2 Mo", "bonded_on_the_clean_face": "Mo to 4 Mo; C to 3 Mo (×3); H to 1 Mo; C to 1 Mo; C to 2 Mo; O to 1 Mo; O to 2 Mo", "bonds_to_the_slab_Å": {"Mo1–Mo(s)": [2.65, 2.97, 3.18, 3.25], "C2–Mo(s)": [2.3, 2.34, 2.41], "H3–Mo(s)": [2.07], "C5–Mo(s)": [2.19], "C7–Mo(s)": [2.31, 2.44], "C20–Mo(s)": [2.15, 2.27, 2.33], "O21–Mo(s)": [2.08], "C22–Mo(s)": [2.1, 2.28, 2.37], "O23–Mo(s)": [2.13, 2.4]}, "own_bonds_Å": {"C2–H3": 1.16, "Mo1–C5": 2.6, "C2–C5": 1.5, "C5–C7": 1.47, "Mo1–C10": 2.41, "Mo1–C12": 2.37, "C10–C12": 1.42, "Mo1–C14": 2.36, "C12–C14": 1.42, "Mo1–C16": 2.4, "C14–C16": 1.43, "Mo1–C18": 2.44, "C10–C18": 1.43, "C16–C18": 1.41, "Mo1–C20": 2.11, "C20–O21": 1.34, "Mo1–C22": 2.06, "C22–O23": 1.36}, "bader_charge_e": -2.89, "bader_charges_e": {"Mo1": 1.12, "C2": -0.45, "C5": -0.29, "C7": -0.35, "C10": -0.14, "C12": -0.1, "C14": -0.12, "C16": -0.1, "C18": -0.13, "C20": -0.2, "O21": -1.09, "C22": -0.27, "O23": -1.09}, "work_function_eV": {"the_layer_alone": 3.71, "with_it": 3.51}, "wavenumbers_cm-1": "74 84 98 133 139 162 172 186 220 222 243 257 303 309 324 325 350 368 373 375 396 434 436 506 520 570 577 585 602 678 721 783 808 815 822 826 884 900 910 971 994 998 1010 1044 1049 1057 1071 1078 1087 1118 1123 1211 1250 1301 1341 1353 1359 1417 1429 2336 2674 2776 2996 3082 3126 3138 3151 3156 3167", "to_the_nearest_spectators_Å": ["H15–H(l) 2.17", "O23–H(l) 2.29", "O21–H(l) 2.33"], "structure_Å": "Mo1 0.00 0.00 2.22; C2 -1.51 -3.39 1.59; H3 -2.47 -3.99 1.85; H4 -0.65 -3.96 2.03; C5 -1.62 -2.03 2.23; H6 -1.21 -2.01 3.24; C7 -2.93 -1.42 1.94; H8 -3.77 -2.16 2.07; H9 -3.13 -0.48 2.47; C10 0.48 -0.81 4.44; H11 0.67 -1.87 4.63; C12 1.46 0.16 4.09; H13 2.52 -0.03 3.94; C14 0.81 1.41 3.93; H15 1.26 2.35 3.64; C16 -0.58 1.22 4.20; H17 -1.35 1.99 4.15; C18 -0.78 -0.14 4.52; H19 -1.74 -0.60 4.77; C20 -0.75 1.82 1.46; O21 -0.67 3.06 1.96; C22 1.87 -0.19 1.36; O23 3.18 -0.09 1.72; Mo(s) -1.34 -1.59 0.10; Mo(s) -2.12 1.04 -0.02; Mo(s) 1.44 -1.64 -0.10; Mo(s) 0.65 1.02 -0.14; Mo(s) -3.02 -4.12 -0.14; Mo(s) -0.26 -4.14 -0.18; Mo(s) -4.01 -1.46 -0.10; Mo(s) -0.35 3.56 -0.03; Mo(s) 3.29 0.98 -0.12; Mo(s) 4.24 -1.54 0.13; H(l) 3.02 2.54 2.39; H(l) 5.24 -0.59 2.59; H(l) -2.44 4.51 2.41"}, "doubts": ["Some of these results are doubtful; see the notes after them."], "notes_on_the_results": {"doubts": ["In rev-vdW-DF2 2 of 4 starts of Mo(CH2CHCH2)Cp(CO)2* didn't stay as they were. The lowest of those became MoCp(CO)2* + CH2CHCH2*, 0.08 eV below the given state, which may be short-lived.", "On PET-MAD 19 of 112 starts of Mo(CH2CHCH2)Cp(CO)2* on the clean face broke up, so it may split as it lands. Its state is only the lowest that stayed whole."]}, "run_times": ["a search for a fragment's layers with the learned potential PET-MAD (190 atoms): 2,971 s on 16 vCPUs (AMD EPYC).", "anneals by molecular dynamics, and relaxations with a learned potential, and not DFT (130 atoms): 124 s on one shared H100.", "relaxations with a learned potential, and not DFT, 2 runs (130 to 153 atoms): 2 s each on one shared H100.", "rev-vdW-DF2 relaxation of a slab in our DFT code, 8 runs (130 to 153 atoms): 155 to 2,350 s each on 16 vCPUs (AMD EPYC, Intel Xeon).", "rev-vdW-DF2 single point on a slab in our DFT code, with a search for lower electronic states, 3 runs (130 atoms): 88 to 773 s each on 16 vCPUs (AMD EPYC).", "a search for a fragment's poses with the learned potential PET-MAD (123 atoms): 1,533 s on 16 vCPUs (AMD EPYC).", "a search for a fragment's poses among spectators with the learned potential PET-MAD (153 atoms): 2,327 s on 16 vCPUs (Intel Xeon).", "r²SCAN+rVV10 single point on a slab in our DFT code, with a search for lower electronic states, 4 runs (130 to 153 atoms): 260 to 768 s each on 16 vCPUs (AMD EPYC, Intel Xeon).", "optB88-vdW single point on a slab in our DFT code, with a search for lower electronic states, 4 runs (130 to 153 atoms): 120 to 203 s each on 16 vCPUs (AMD EPYC).", "RPBE single point on a slab in our DFT code, with a search for lower electronic states, 4 runs (130 to 153 atoms): 71 to 178 s each on 16 vCPUs (AMD EPYC).", "a run of our DFT code that needed more memory, 3 runs (130 to 153 atoms): 225 to 277 s each on 16 vCPUs (AMD EPYC, Intel Xeon).", "rev-vdW-DF2 single point on a slab in our DFT code, with a search for lower electronic states, 3 runs (130 to 153 atoms): 418 to 1,168 s each on 32 vCPUs (AMD EPYC, Intel Xeon).", "rev-vdW-DF2 force constants of an adsorbate by finite differences in our DFT code, 4 runs (153 atoms): 1,441 to 2,551 s each on 16 vCPUs (AMD EPYC, Intel Xeon).", "rev-vdW-DF2 relaxation with a molecule's height held in our DFT code, with the learned potential PET-MAD choosing the steps, 2 runs (153 atoms): 721 to 939 s each on 16 vCPUs (AMD EPYC, Intel Xeon)."]}